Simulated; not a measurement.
{"formula": "AgMoO2(PO4)", "space_group": "P2_1/c", "property": "doping limits", "method": {"name": "r²SCAN supercells of the charged native defects, at one k-point, corrected for their size, and set against HSE06's band edges", "program": "VASP 6.6.1, with our DFT code for the band edges and the permittivity, and pydefect 0.10.1 for the correction", "known_error": "Where two crystals' limits differed by 0.75 eV or more, the one with the lower value had reached the higher measured carrier density in 26 of 26 p-type pairs, mostly against three oxides, and 36 of 47 n-type ones, and in wide gaps the limits can be too hopeful by 0.7 eV or more."}, "notes": ["The limits are from vacancies of Ag, Mo, P and O; the vacancy of a whole PO₄ ion; interstitial Ag, Mo, P and O; the antisites O on Ag, O on P, O on Mo, Ag on O, P on O, P on Ag, Mo on O, Mo on Ag, Mo on P, Ag on Mo and P on Mo. Of the sites of O, only three were calculated. Net charges are in brackets, with any spin. With its electrons paired, each is taken at its usual charges, or, if it has none, at growing charges of both signs, up to one that is too great for it, and beyond 4 only as far as its ions' full charges lead. Unpaired electrons are tried where one of those states has a level for them. A listed state needn't be the defect's stable one anywhere in the gap, and at a high charge may include carriers that the host traps beside it. No molecular ion was calculated as an interstitial. The supercell has 144 atoms, and its images lie 12.7 Å apart. There, at one mean-value k-point, away from Γ, VASP relaxed 223 defect structures with PBEsol, and then, with r²SCAN, each defect's best at each charge that it held. A relaxation stops, often at its first step in the second functional, once it is predicted to gain under 4 meV more in the first or 8 meV in the second, and that gain is counted. One that runs out of steps may have up to 50 meV left. The size correction (after Kumagai and Oba) uses a static permittivity of 12.9 to 18.3 by axis.", "A limit is the Fermi level at which the first of these native defects costs nothing, and says nothing of whether a dopant dissolves or is shallow.", "Aligned by the mean electrostatic potential, HSE06's valence-band top lies 0.84 eV below r²SCAN's, and its conduction-band bottom 0.37 eV above r²SCAN's, whose gap is 2.15 eV with the supercell's settings. HSE06 can make a gap this wide too narrow, and both limits too hopeful. In our tests the limits were up to 0.7 eV too hopeful in main-group oxides and nitrides, and the gaps fell shortest in salts, while those of titanates and a tantalate were about right. The chemical potentials are bounded by the crystal's competing phases, calculated in our DFT code with r²SCAN at 0 K, and by O₂ at 1000 K and 1 bar, with free energies from CODATA and the NIST-JANAF tables. Any lower form of its own formula is ignored.", "The remaining notes are on the crystal's structure and ground state.", "r²SCAN puts Cu's and Ag's filled d levels too high, so such a compound's gap is typically 0.8 to 1.5 eV too narrow, and can close."], "values": {"host_band_gap_eV": 3.35, "p_type_limit_above_valence_band_eV": null, "n_type_limit_below_conduction_band_eV": 0.84, "growth_for_these_limits": "the best for each doping"}, "structure": {"cell": {"a": 6.346, "b": 11.924, "c": 13.408, "beta": 115.66}, "sites": [["Ag", "4e", 0.0829, 0.213, 0.1255], ["Ag", "4e", 0.3725, 0.7019, 0.8587], ["Mo", "4e", 0.1438, 0.1014, 0.8851], ["Mo", "4e", 0.3759, 0.6019, 0.1311], ["P", "4e", 0.1897, 0.1129, 0.4356], ["P", "4e", 0.3663, 0.5414, 0.6233], ["O", "4e", 0.0373, 0.1644, 0.7556], ["O", "4e", 0.0626, 0.5683, 0.1208], ["O", "4e", 0.1072, 0.9613, 0.8581], ["O", "4e", 0.1492, 0.6164, 0.5959], ["O", "4e", 0.1957, 0.2374, 0.4656], ["O", "4e", 0.2741, 0.6752, 0.0078], ["O", "4e", 0.2918, 0.0704, 0.0624], ["O", "4e", 0.2955, 0.096, 0.3526], ["O", "4e", 0.3342, 0.0509, 0.5429], ["O", "4e", 0.444, 0.7037, 0.2316], ["O", "4e", 0.4765, 0.1083, 0.9174], ["O", "4e", 0.4961, 0.5248, 0.7476]], "relaxed_in": "r²SCAN", "starting_structure": "a calculated one from the Materials Project"}, "ground_state": {"method": "r²SCAN", "program": "our DFT code", "energy_above_hull_meV_per_atom": 0, "magnetic_order": "none"}, "notes_on_the_results": {"notes": ["p-type limit: not settled, since a calculation gave no energy for interstitial Mo (6+), the atoms didn't settle around one form of Ag on O (3+) and the whole cell rearranged around one form of Mo on Ag (5+), which might pin first. The structures that did settle put it at 1.26 eV or more, counted from the valence-band top into the gap. With the Fermi level at that value, interstitial Ag (+) costs nothing. This is with chemical potentials, counted from the elements at 0 K, of −0.38 eV for Ag, −5.08 eV for Mo, −5.16 eV for P and −1.10 eV for O, in equilibrium with O₂ gas at 1000 K and 1 bar, solid Mo₂O₂(PO₄)(P₂O₇) from the Materials Project and solid Mo₃O₆(P₂O₇) (structure by analogy). The limit depends on how stable solid Mo₃O₆(P₂O₇) really is, for which only a predicted structure was used.", "In that growth, with the Fermi level at the valence-band top, the formation energies, in the order in which the donors would pin it, are −1.26 eV for interstitial Ag (+), −4.62 eV for Mo on Ag (5+), −3.52 eV for Mo on Ag (4+, spin 1/2), −1.72 eV for the O vacancy (2+), −2.41 eV for Ag on O (3+), −2.02 eV for the PO₄ vacancy (3+), −2.45 eV for P on Ag (4+), −1.00 eV for Ag on O (2+, spin 1/2), −2.03 eV for interstitial P (5+), −1.53 eV for interstitial P (4+, spin 1/2), −0.29 eV for Mo on P (+), 0.17 eV for P on O (5+), 0.09 eV for the O vacancy (+, spin 1/2), 0.68 eV for Mo on O (6+), 0.46 eV for P on O (4+, spin 1/2), 0.67 eV for Mo on O (5+, spin 1/2), 1.09 eV for Mo on O (4+), 1.87 eV for P on O (3+, spin 1), 2.44 eV for Mo on O (3+, spin 1/2), 1.42 eV for Ag on O (+, spin 1), 3.49 eV for P on O (2+, spin 1/2), 2.01 eV for O on Ag (+, spin 1), 4.07 eV for Mo on O (2+, spin 1), 8.64 eV for O on Mo (2+), 5.77 eV for P on O (+), 6.24 eV for Mo on O (+, spin 1/2), 8.62 eV for O on P (+, spin 1) and 9.58 eV for O on Mo (+, spin 1/2). Where a defect costs more at a greater charge, by these energies it never takes that charge with the Fermi level in the gap. For a lower form of interstitial P (5+), O on Mo (3+), a lower form of P on O (5+), P on O (7+), P on Ag (3+), a lower form of Mo on O (6+) and Mo on O (8+) there is only a rough estimate from PBEsol, by which each would pin the Fermi level later. Interstitial Ag (+) has 5 O at 2.29 to 2.60 Å and 1 Ag at 2.74 Å, and 2 Ag atoms have moved 1.1 to 1.3 Å off their sites.", "n-type limit: 0.84 eV, counted from the conduction-band bottom into the gap. With the Fermi level there, the Ag vacancy (−) costs nothing. This is in the growth that favours n-type doping most, with chemical potentials, counted from the elements at 0 K, of 0.00 eV for Ag, −3.83 eV for Mo, −3.91 eV for P and −1.58 eV for O, in equilibrium with elemental Ag, solid Mo₂O₂(PO₄)(P₂O₇) from the Materials Project and solid Mo₃O₆(P₂O₇) (structure by analogy).", "In that growth, with the Fermi level at the conduction-band bottom, the formation energies, in the order in which the acceptors would pin it, are −0.84 eV for the Ag vacancy (−), 0.11 eV for interstitial O (2−), 1.24 eV for the P vacancy (5−), 2.35 eV for the P vacancy (4−, spin 1/2), 3.28 eV for Ag on Mo (4−, spin 1/2), 4.21 eV for the Mo vacancy (5−, spin 1/2), 2.77 eV for O on Ag (3−), 1.13 eV for P on Mo (−), 6.82 eV for the Mo vacancy (6−), 2.39 eV for O on Ag (2−, spin 1/2), 3.86 eV for Ag on Mo (3−, spin 1), 6.36 eV for O on Mo (4−), 5.52 eV for O on P (3−), 1.90 eV for interstitial O (−, spin 1/2), 5.92 eV for O on Mo (3−, spin 1/2), 4.43 eV for Ag on Mo (2−, spin 3/2), 2.42 eV for O on Ag (−), 2.60 eV for Ag on O (−), 6.28 eV for O on P (2−, spin 1/2), 6.95 eV for O on Mo (2−), 5.33 eV for P on O (−), 8.13 eV for O on P (−) and 8.64 eV for O on Mo (−, spin 1/2). Where a defect costs more at a greater charge, by these energies it never takes that charge with the Fermi level in the gap. For O on P (5−) there is only a rough estimate from PBEsol, by which it would pin the Fermi level later. Around the Ag vacancy (−), one Ag atom nearby moves 2.1 Å, to lie between two empty sites, and then has 3 O at 2.13 to 2.24 Å.", "Interstitial Ag (2+), O on Ag (3+), O on Ag (2+), O on P (3+), O on P (2+), O on Mo (4+) and Mo on Ag (6+) are left out, since each doesn't hold that charge here, and takes electrons from the valence band or from distant atoms. O on P (7−), O on P (6−), O on Mo (6−), O on Mo (5−), Ag on O (3−), Ag on O (2−), Ag on Mo (5−), P on O (3−), P on O (2−), Mo on O (2−) and Mo on O (−) are left out, since each doesn't hold that charge here, and gives electrons to the conduction band or to distant atoms. Whether a defect holds a charge was tested only in PBEsol or r²SCAN, so a state that is left out might be held with the Fermi level between r²SCAN's band edge and HSE06's. A hole or an electron in a wide orbital that is made of a band's own states is taken to move with that band's edge from r²SCAN to HSE06. The formation energies above include that change, which is 0.84 eV for O on P (+, spin 1), 0.84 eV for O on Mo (+, spin 1/2), 0.74 eV for the Mo vacancy (6−) and 0.37 eV for the Mo vacancy (5−, spin 1/2)."]}, "run_times": {"this_property": ["Our DFT code, r²SCAN single point (72 atoms, 12 k-points): 20 s on 16 vCPUs (Intel Xeon).", "Our DFT code, HSE06 single point with band energies (72 atoms, 6 k-points, bands at 1 k-point): 4.4 min on 32 vCPUs (Intel Xeon).", "Our DFT code, r²SCAN single point with band energies (72 atoms, 24 k-points, bands at 4 k-points): 16 s on 16 vCPUs (AMD EPYC).", "Our DFT code, r²SCAN DFPT Γ-point phonons, permittivity and Born charges with their ground state (72 atoms, 20 k-points, further k-points of its own for the field's response): 19 min on 16 vCPUs (Intel Xeon).", "pydefect, finite-size charge corrections, 284 runs: 2 to 3 s each on 4 vCPUs, summing to 9.8 min.", "Its runs, timed or not, include those on the perfect crystal, and any on an element, but not those behind its hull of competing phases."]}}